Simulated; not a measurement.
{"formula": "VNiRuPt", "space_group": "Pmmm", "property": "Mössbauer parameters", "of": {"nucleus": "99Ru"}, "method": {"name": "r²SCAN", "program": "dft", "known_error": "In our tests its isomer shifts missed 11 measured ones by 0.06 mm/s on average, of a range of 1.9."}, "notes": ["The parameters are for atoms at rest. Velocities are for the γ ray of 89.4 keV. The coupling is eQVzz, for the excited level's tabulated quadrupole moment Q of +231 mb (Stone, IAEA, INDC(NDS)-0833, 2021).", "The hyperfine field rests on the calculated magnetic order, leaves out its orbital and dipolar parts, which can be as large, and isn't given as a value. In our tests on two oxides, with parallel spins, it was 0.9 and 2.9 times the measured one.", "The isomer shift is against Ru metal, from the density at the nucleus by a straight line that is fitted to the measured shifts of 11 sites. Four of those are complex ions, which we calculated in salts of our own choice. We haven't compared this nucleus's calculated couplings with measured ones.", "Spin–orbit coupling is left out, which can move the gradients at and beside Pt. In our tests it moved some heavy elements' by next to nothing, and Bi's in Bi₂Se₃ by over half.", "The gradients are those of the magnetic state, whose order, uneven filling of the orbitals or slight distortion can give a site a gradient or an asymmetry that the structure's symmetry forbids.", "The remaining notes are on the crystal's structure and ground state.", "The magnetic orders were compared without spin–orbit coupling, which is strong on Ru, and can change which is lowest.", "r²SCAN can give a metal moments that are too large, or that the real one lacks, and can choose the wrong order."], "structure": {"cell": {"a": 3.569, "b": 3.732, "c": 3.942}, "sites": [["V", "1a", 0, 0, 0], ["Ni", "1g", 0, 0.5, 0.5], ["Ru", "1f", 0.5, 0.5, 0], ["Pt", "1d", 0.5, 0, 0.5]], "relaxed_in": "r²SCAN", "starting_structure": "a calculated one from the Alexandria database"}, "values": {"sites": {"Ru": {"isomer_shift_mm_per_s": -0.1, "quadrupole_coupling_mm_per_s": -0.42, "Vzz_1e21_V_per_m2": -5.37, "asymmetry": 0.79, "Vzz_axis": "along c", "contact_hyperfine_field_T": null}}}, "ground_state": {"method": "r²SCAN", "program": "dft", "energy_above_hull_meV_per_atom": 18, "magnetic_order": "ferrimagnetic"}, "notes_on_the_results": {"notes": ["At Ru the calculation gives a contact hyperfine field of −10.4 T, counted as positive along the crystal's net spin moment.", "By Löwdin's projections, Ru's d orbitals hold 7.38 electrons, and dxy + dx²−y² − (dxz + dyz)/2 − dz² is +0.02, with z along the axis of Vzz. These counts move charge from anions to cations, so they compare only between sites with like neighbours, and to about 0.03 electron. A positive imbalance makes Vzz more positive, but uneven p orbitals, which aren't counted, often outweigh it."]}, "run_times": {"this_property": ["r²SCAN single point with electric field gradients, 2 runs (4 atoms, spin-polarised): 93 s (7,260 k-points) and 3.3 min (18,480 k-points) on 16 vCPUs (AMD EPYC).", "r²SCAN single point (4 atoms, 4,004 k-points, spin-polarised): 57 s on 16 vCPUs (AMD EPYC).", "Together these used 93 vCPU-minutes."]}}